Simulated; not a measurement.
{"material": "amorphous SiO₂/largely crystalline HfO₂ with an oxide layer of 75% Ge and 25% Dy", "family": "dipole layers between amorphous silica and largely crystalline hafnia", "design": {"dopant": "Dy", "codopant": "Ge", "share": 75}, "added_cations_1e14_per_cm2": {"Dy": 1.81, "Ge": 5.44}, "method": "Learned potentials made this structure. NEP89 quenched the two films, and PET-MAD relaxed them, and then, with every mass set to 25 u, melted the middle of the stack at 5000 K, held it at 3200 K for 4.5 ps, cooled it to 1400 K in 9 ps and then to 100 K, and relaxed it. r²SCAN in our DFT code at 500 eV (PAW, Γ point, dipole correction) then relaxed it for up to 12 steps, towards 0.12 eV/Å. Atoms tagged 0 stayed where the potentials put them, and those tagged 2 moved as one body. The undoped stacks' and crystalline oxides' values were calculated beforehand in our DFT code, with the same PAW files. A threshold shift is the vacuum step of a blank, which is the same stack with a layer of HfO₂, less this stack's. The learned potential is poor for open 4f shells, so it melted Y in place of Dy, and only the DFT relaxation tells the two apart. There Dy is trivalent, with its 4f electrons held in the core, so their levels are left out of the gap.", "check_against_measurements": "This method missed its check: for six elements, differences between mean shifts were 0.32 V off, where 0.25 was allowed and predicting no change gives 0.44. That supports a large change's direction, and not its size. The other quantities are unchecked. Measured with Dy alone, in other stacks: about −0.25 V from a 1 nm cap, of which an unknown share reached the interface (Van Elshocht et al., Journal of Vacuum Science and Technology B 27, 209, 2009). No measured shift was compared for Ge.", "limits": "There is no silicon channel, gate metal or fixed charge, and the layer was put at the interface by hand. The potentials have no explicit long-range electrostatics. PET-MAD's energies favour large dipoles more than r²SCAN's do, so it probably exaggerates differences between layers. The slab's free faces can set its gap. The melt's height is fixed by an assumed volume for each oxide, which the added thickness mostly repeats.", "note": "This is one small glass. Its step scatters from glass to glass by 0.6 to 1.2 V, depending on the layer, so only the mean of many is a prediction. A state's shares are as our DFT code divides it among the atoms, and another division would give other shares.", "caution": "Some of these results are doubtful; see the notes after them.", "zero_of_the_shifts": "The blank only adds HfO₂ to HfO₂, which should shift nothing, yet its vacuum step lies 0.26 ± 0.05 V from that of the stack with no layer, for an unknown cause. So the zero of these shifts is unsure by about that much, and those from the blank were mostly more negative than the measured ones. This layer's mean shift is negative from the blank and positive from the stack with no layer, so the calculation doesn't show which way it moves a threshold.", "threshold_shift_of_all_cells_V": {"mean": -0.14, "standard_error": 0.072, "cells": 127, "mean_from_the_stack_with_no_layer": 0.128}, "r2SCAN": {"vacuum_step_hafnia_less_silica_eV": -1.149, "slab_gap_eV": 3.882, "highest_filled_state_shares": {"Si": 0.0, "O": 0.95, "Hf": 0.05, "Ge": 0.0, "Dy": 0.0}, "lowest_empty_state_shares": {"Si": 0.03, "O": 0.6, "Hf": 0.04, "Ge": 0.3, "Dy": 0.03}, "threshold_shift_V": -0.467, "largest_force_left_eV_per_angstrom": 0.085, "dopants": {"Dy": {"effective_coordination_number": 3.78, "oxygen_bond_angstrom": 2.135, "share_of_its_oxygens_on_Si": 0.38, "share_of_its_oxygens_on_Hf": 0.38}, "Ge": {"effective_coordination_number": 4.07, "oxygen_bond_angstrom": 1.76, "share_of_its_oxygens_on_Si": 0.33, "share_of_its_oxygens_on_Hf": 0.28}}, "Si_O_Si_bridges": 43, "oxygens_on_one_Si": 10, "O_O_bonds": 0}, "structure_from_the_learned_potentials": {"cell_angstrom": [10.5, 10.5, 29.0], "elements": "Si O Si O O O O O O Si O O O O Si Si O Si O Si O O O O Si O Si Si O O Si O O Si Si Si O O O Si O Si O O O Si Si Si Si O O O O O O O O O O O Si Si O O Si O O Si O O O O Hf O O O O O O O O O O O Hf Hf Hf O Hf O O O O O Hf Hf O O Hf O Hf O O O Hf O O O O Hf Hf O O Hf O O O O Hf Hf O O Hf Hf O O Hf O O Hf O O O Hf Hf O O O Hf O Hf O Hf O O O O Ge Ge Ge O O O O O Dy O O O Dy Ge O O O Ge Ge O", "tags": "11101010110010101110000110000110000010011010110111100110111000100001110011112122211211121222111221212222121122212221211121121112211112211221222211111111111111111111111", "positions_angstrom": [[5.355, 9.082, 13.504], [9.754, 1.95, 12.129], [10.065, 8.147, 11.281], [9.895, 1.526, 6.163], [6.022, 2.924, 12.461], [2.95, 8.216, 5.441], [4.235, 10.28, 13.476], [3.954, 6.67, 8.866], [7.486, 7.188, 15.4], [10.446, 0.474, 11.947], [7.539, 0.433, 5.394], [5.524, 9.154, 5.366], [0.996, 7.61, 11.83], [8.316, 4.594, 7.806], [6.282, 9.819, 10.759], [4.426, 3.384, 8.689], [5.942, 3.375, 18.085], [7.245, 4.301, 9.042], [1.216, 2.886, 10.666], [0.412, 2.685, 6.706], [1.203, 8.597, 7.352], [1.874, 0.763, 8.33], [1.94, 2.366, 6.289], [7.475, 5.438, 10.215], [8.448, 5.575, 11.528], [10.326, 4.081, 6.141], [7.068, 9.426, 5.836], [8.041, 10.284, 8.436], [0.317, 2.795, 8.335], [5.4, 8.771, 9.93], [0.122, 3.325, 11.828], [9.375, 7.399, 7.386], [2.1, 6.208, 6.935], [9.219, 7.242, 5.769], [4.06, 9.236, 6.095], [2.875, 1.327, 7.14], [0.91, 0.276, 13.241], [3.12, 4.274, 8.36], [8.546, 5.795, 5.444], [6.823, 8.58, 16.027], [6.395, 9.259, 12.259], [1.636, 7.568, 6.162], [4.85, 7.589, 13.677], [5.764, 4.244, 8.335], [7.204, 2.938, 10.008], [5.938, 2.415, 10.916], [8.265, 1.59, 6.271], [4.11, 8.26, 9.12], [2.184, 7.105, 10.817], [4.57, 3.033, 10.269], [7.698, 9.998, 9.974], [0.289, 7.352, 5.236], [3.415, 0.221, 6.096], [7.772, 5.316, 13.008], [2.828, 8.477, 10.12], [9.588, 9.929, 8.1], [4.164, 10.186, 16.287], [5.718, 0.827, 10.835], [9.62, 9.563, 11.953], [7.849, 1.303, 7.85], [10.303, 8.498, 8.15], [2.657, 5.803, 8.41], [1.59, 6.162, 9.581], [7.112, 9.356, 7.468], [8.732, 4.411, 6.262], [4.313, 8.902, 7.646], [8.168, 8.371, 5.234], [1.004, 1.749, 9.428], [0.496, 0.527, 10.399], [10.296, 8.155, 9.699], [4.19, 2.051, 7.786], [7.878, 3.098, 5.77], [4.166, 9.961, 18.238], [6.019, 5.853, 18.12], [2.669, 3.414, 18.048], [0.813, 8.447, 19.966], [0.781, 4.228, 23.764], [8.918, 2.91, 17.682], [4.283, 4.228, 23.765], [0.782, 9.477, 23.765], [9.534, 1.819, 21.755], [4.272, 3.207, 20.004], [2.435, 5.511, 14.799], [7.783, 9.476, 23.764], [7.745, 9.959, 18.369], [4.304, 4.574, 18.542], [6.083, 7.234, 19.578], [4.284, 9.477, 23.765], [2.586, 7.32, 19.619], [6.033, 9.794, 21.945], [6.031, 1.821, 21.756], [9.534, 9.794, 21.944], [4.463, 8.432, 19.662], [2.475, 1.564, 15.031], [0.979, 4.671, 18.197], [2.532, 8.326, 23.336], [4.279, 7.036, 23.702], [0.813, 9.777, 15.974], [9.534, 3.077, 23.338], [0.877, 5.89, 20.016], [4.283, 5.662, 22.235], [7.785, 4.227, 23.766], [7.785, 7.035, 23.705], [4.284, 1.787, 23.712], [9.66, 7.127, 19.588], [2.532, 4.546, 21.946], [2.541, 8.647, 18.088], [10.079, 8.15, 17.843], [9.534, 4.541, 21.942], [6.033, 3.076, 23.338], [9.534, 8.326, 23.336], [9.548, 0.37, 18.264], [0.783, 7.035, 23.709], [4.284, 0.415, 22.239], [2.527, 7.072, 21.751], [4.31, 5.923, 20.102], [0.784, 1.786, 23.711], [4.234, 0.694, 20.029], [7.696, 4.568, 18.378], [0.86, 9.796, 18.411], [2.535, 1.824, 21.757], [7.77, 0.668, 20.105], [9.481, 1.934, 19.601], [2.533, 3.078, 23.34], [0.778, 0.698, 20.102], [2.448, 0.659, 18.178], [2.502, 2.04, 19.622], [6.034, 4.544, 21.947], [6.034, 7.07, 21.753], [6.003, 2.023, 19.649], [7.845, 8.371, 19.56], [0.626, 3.181, 19.506], [7.8, 3.189, 19.876], [7.784, 0.412, 22.238], [0.782, 5.664, 22.235], [9.572, 5.548, 18.254], [2.614, 5.904, 18.124], [7.783, 1.785, 23.707], [0.784, 0.414, 22.238], [0.313, 4.115, 16.098], [7.785, 5.661, 22.236], [9.536, 7.069, 21.753], [6.033, 8.327, 23.335], [2.534, 9.798, 21.948], [5.894, 4.693, 14.607], [7.774, 5.898, 20.064], [3.195, 6.206, 11.65], [9.21, 3.074, 15.937], [7.494, 5.559, 14.722], [6.334, 2.964, 14.189], [6.056, 0.543, 18.224], [6.228, 9.431, 14.828], [10.137, 6.299, 14.571], [8.895, 7.112, 11.63], [10.094, 1.622, 15.486], [4.041, 5.703, 13.454], [7.974, 2.636, 14.63], [8.178, 4.703, 16.095], [0.772, 3.858, 13.228], [9.901, 8.129, 15.734], [0.956, 0.711, 14.956], [9.64, 4.503, 11.302], [8.183, 9.403, 16.395], [5.137, 2.074, 15.036], [4.011, 0.73, 14.951], [0.816, 5.018, 14.585], [6.093, 8.516, 17.49]]}, "structure_after_r2SCAN": {"cell_angstrom": [10.5, 10.5, 29.0], "elements": "Si O Si O O O O O O Si O O O O Si Si O Si O Si O O O O Si O Si Si O O Si O O Si Si Si O O O Si O Si O O O Si Si Si Si O O O O O O O O O O O Si Si O O Si O O Si O O O O Hf O O O O O O O O O O O Hf Hf Hf O Hf O O O O O Hf Hf O O Hf O Hf O O O Hf O O O O Hf Hf O O Hf O O O O Hf Hf O O Hf Hf O O Hf O O Hf O O O Hf Hf O O O Hf O Hf O Hf O O O O Ge Ge Ge O O O O O Dy O O O Dy Ge O O O Ge Ge O", "tags": "11101010110010101110000110000110000010011010110111100110111000100001110011112122211211121222111221212222121122212221211121121112211112211221222211111111111111111111111", "positions_angstrom": [[5.536, 8.979, 13.412], [9.825, 1.905, 12.07], [10.097, 8.105, 11.273], [9.895, 1.526, 6.163], [6.012, 2.889, 12.428], [2.95, 8.216, 5.441], [4.451, 10.2, 13.32], [3.954, 6.67, 8.866], [7.783, 7.049, 15.097], [10.486, 0.421, 11.843], [7.539, 0.433, 5.394], [5.524, 9.154, 5.366], [1.038, 7.607, 11.827], [8.316, 4.594, 7.806], [6.314, 9.787, 10.715], [4.426, 3.384, 8.689], [6.373, 3.156, 17.766], [7.251, 4.267, 9.025], [1.339, 2.753, 10.604], [0.412, 2.685, 6.706], [1.203, 8.597, 7.352], [1.874, 0.763, 8.33], [1.94, 2.366, 6.289], [7.536, 5.388, 10.189], [8.584, 5.472, 11.436], [10.326, 4.081, 6.141], [7.068, 9.426, 5.836], [8.041, 10.284, 8.436], [0.317, 2.795, 8.335], [5.42, 8.755, 9.887], [0.233, 3.24, 11.717], [9.375, 7.399, 7.386], [2.1, 6.208, 6.935], [9.219, 7.242, 5.769], [4.06, 9.236, 6.095], [2.875, 1.327, 7.14], [1.165, 0.226, 12.943], [3.12, 4.274, 8.36], [8.546, 5.795, 5.444], [7.163, 8.425, 15.752], [6.533, 9.122, 12.142], [1.636, 7.568, 6.162], [5.021, 7.497, 13.648], [5.764, 4.244, 8.335], [7.197, 2.896, 9.976], [5.938, 2.371, 10.889], [8.265, 1.59, 6.271], [4.114, 8.257, 9.111], [2.226, 7.103, 10.818], [4.575, 3.013, 10.261], [7.734, 10.001, 9.967], [0.289, 7.352, 5.236], [3.415, 0.221, 6.096], [7.937, 5.074, 12.88], [2.837, 8.484, 10.108], [9.588, 9.929, 8.1], [4.433, 9.953, 16.015], [5.72, 0.782, 10.815], [9.656, 9.511, 11.975], [7.849, 1.303, 7.85], [10.303, 8.498, 8.15], [2.657, 5.803, 8.41], [1.608, 6.152, 9.598], [7.112, 9.356, 7.468], [8.732, 4.411, 6.262], [4.313, 8.902, 7.646], [8.168, 8.371, 5.234], [0.986, 1.698, 9.375], [0.365, 0.475, 10.257], [10.303, 8.132, 9.693], [4.19, 2.051, 7.786], [7.878, 3.098, 5.77], [4.594, 9.725, 17.959], [6.446, 5.644, 17.779], [3.087, 3.188, 17.71], [1.215, 8.207, 19.621], [1.217, 3.991, 23.418], [9.236, 2.627, 17.391], [4.719, 3.991, 23.418], [1.218, 9.24, 23.419], [9.97, 1.582, 21.409], [4.69, 2.977, 19.653], [2.664, 5.369, 14.669], [8.219, 9.239, 23.418], [8.163, 9.757, 18.063], [4.725, 4.342, 18.189], [6.503, 7.006, 19.247], [4.72, 9.239, 23.418], [3.009, 7.077, 19.279], [6.47, 9.557, 21.599], [6.467, 1.584, 21.409], [9.97, 9.556, 21.598], [4.877, 8.192, 19.365], [2.716, 1.488, 14.815], [1.405, 4.441, 17.871], [2.968, 8.089, 22.989], [4.716, 6.799, 23.356], [1.201, 9.64, 15.672], [9.97, 2.84, 22.991], [1.318, 5.652, 19.674], [4.719, 5.424, 21.888], [8.221, 3.99, 23.419], [8.221, 6.798, 23.359], [4.72, 1.55, 23.366], [10.082, 6.897, 19.238], [2.969, 4.308, 21.6], [2.966, 8.419, 17.778], [10.513, 7.902, 17.468], [9.97, 4.304, 21.596], [6.469, 2.839, 22.992], [9.97, 8.088, 22.99], [9.974, 0.129, 17.944], [1.219, 6.798, 23.363], [4.72, 0.177, 21.893], [2.963, 6.835, 21.405], [4.741, 5.681, 19.753], [1.22, 1.549, 23.364], [4.662, 0.464, 19.703], [8.105, 4.345, 18.094], [1.289, 9.568, 18.08], [2.971, 1.587, 21.411], [8.194, 0.44, 19.77], [9.897, 1.705, 19.271], [2.969, 2.841, 22.993], [1.204, 0.466, 19.766], [2.867, 0.437, 17.865], [2.913, 1.819, 19.283], [6.47, 4.307, 21.601], [6.47, 6.832, 21.407], [6.425, 1.809, 19.316], [8.282, 8.136, 19.198], [1.037, 2.939, 19.146], [8.218, 2.966, 19.596], [8.22, 0.174, 21.891], [1.219, 5.426, 21.889], [9.993, 5.294, 17.959], [3.037, 5.681, 17.775], [8.219, 1.548, 23.361], [1.221, 0.177, 21.892], [0.614, 3.842, 15.844], [8.221, 5.424, 21.889], [9.972, 6.832, 21.407], [6.469, 8.089, 22.989], [2.97, 9.56, 21.602], [6.114, 4.584, 14.584], [8.189, 5.681, 19.737], [3.268, 6.23, 11.635], [9.48, 2.844, 15.659], [7.751, 5.386, 14.582], [6.496, 2.855, 14.122], [6.473, 0.335, 17.891], [6.524, 9.349, 14.639], [10.353, 6.098, 14.38], [8.974, 7.019, 11.628], [10.284, 1.391, 15.104], [4.263, 5.602, 13.336], [8.145, 2.462, 14.439], [8.521, 4.511, 15.88], [0.982, 3.737, 13.054], [10.262, 8.026, 15.382], [1.239, 0.585, 14.671], [9.792, 4.434, 11.146], [8.549, 9.216, 16.086], [5.358, 1.948, 15.023], [4.235, 0.624, 14.807], [1.055, 4.856, 14.408], [6.457, 8.328, 17.216]]}, "notes_on_the_results": {"known_limit": "Where our DFT code holds a lanthanide's 4f shell in the core, it uses pslibrary's PAW files with an added f projector. That projector was set by agreement with VASP, so a repeat in VASP isn't wholly independent. "}, "run_times": ["melt and quench of 2 cells with the learned potential PET-MAD, 64 runs (167 atoms): 2,056 to 4,812 s each on 4 vCPUs (AMD EPYC, Intel Xeon).", "r²SCAN relaxation in our DFT code, 127 runs (167 atoms): 103 to 2,742 s each on 16 vCPUs (AMD EPYC, Intel Xeon).", "HSE06 single point in our DFT code, 4 runs (167 atoms): 572 to 2,752 s each on 16 vCPUs (AMD EPYC, Intel Xeon)."]}